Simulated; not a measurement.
{"formula": "KVO2(SeO4)·3H2O", "space_group": "P2_1", "property": "effective masses", "method": {"name": "r²SCAN without spin–orbit coupling or phonons, as the bare bands' conductivity masses, averaged over each edge's carriers at 300 K", "program": "The DFT code and BoltzTraP2 26.3.1"}, "notes": ["A carrier's mass is the harmonic mean over directions.", "The distance to the next band is the least at one k-point, among the states within 0.1 eV of the edge.", "A density-of-states mass gives the effective density of states at 300 K, and can lie under the conductivity mass where a band isn't parabolic.", "Values are capped at 50 mₑ. A heavier mass is only rough, and the interpolation's noise can make it far too light.", "Coordinates of k are in the reciprocal axes of the conventional cell.", "The remaining notes are on the crystal's structure and ground state.", "In a chromate or an alkali metal's vanadate, the gap in r²SCAN can be too wide, as four were by 15 to 23% in our tests."], "caution": "Some of these results are doubtful; see the notes after them.", "values": {"electron_mass_mₑ": 3.7, "electron_masses_by_direction_mₑ": {"along a": 1.4, "along b": 18, "normal to the ab plane": 31}, "electron_density_of_states_mass_mₑ": 6.5, "effective_density_of_conduction_states_at_300_K_per_cm3": 4.2e+20, "conduction_bottom_at": "zone-boundary point k = (0.5, 0, 0)", "distance_to_the_next_conduction_band_eV": 0.0, "hole_mass_mₑ": 48, "hole_masses_by_direction_mₑ": {"along b": 28, "at 16° from the normal to the ab plane": "over 50", "at 16° from a": "over 50"}, "hole_density_of_states_mass_mₑ": 23, "effective_density_of_valence_states_at_300_K_per_cm3": 2.8e+21, "valence_top_at": "near k = (0.29, 0, 0.1)", "distance_to_the_next_valence_band_eV": 0.0}, "structure": {"cell": {"a": 6.36, "b": 9.784, "c": 6.654, "beta": 107.19}, "sites": [["K", "2a", 0.185, 0.0035, 0.1781], ["V", "2a", 0.1196, 0.3487, 0.3868], ["H", "2a", 0.0355, 0.1164, 0.6537], ["H", "2a", 0.1809, 0.6194, 0.2698], ["H", "2a", 0.2673, 0.5573, 0.6938], ["H", "2a", 0.3098, 0.4246, 0.8178], ["H", "2a", 0.3914, 0.6843, 0.0844], ["H", "2a", 0.4785, 0.206, 0.6853], ["Se", "2a", 0.42, 0.8535, 0.7329], ["O", "2a", 0.0451, 0.2967, 0.1462], ["O", "2a", 0.0574, 0.5613, 0.2831], ["O", "2a", 0.1687, 0.8765, 0.5642], ["O", "2a", 0.1893, 0.208, 0.5261], ["O", "2a", 0.2038, 0.4664, 0.6964], ["O", "2a", 0.374, 0.7159, 0.2167], ["O", "2a", 0.4255, 0.4084, 0.415], ["O", "2a", 0.4595, 0.692, 0.7906], ["O", "2a", 0.4589, 0.9501, 0.938]], "relaxed_in": "r²SCAN", "starting_structure": "a calculated one from the Materials Project"}, "ground_state": {"method": "r²SCAN", "program": "dft", "energy_above_hull_meV_per_atom": 2, "magnetic_order": "none"}, "notes_on_the_results": {"notes": ["The valence band comes within 0.02 eV of its top at the zone-boundary point k = (0.5, 0, 0) too.", "Holes, whose edge lies at a point near k = (0.29, 0, 0.1): 28.3 mₑ along b, 52 at 16° from the normal to the ab plane and 130 at 16° from a, with a harmonic mean of 48.1. Their band comes within 0.02 eV of that edge at the zone-boundary point k = (0.5, 0, 0), where the gap counts as direct. Their density-of-states mass, with all bands and valleys, is 23.4 mₑ. At the edge's own wavevector, the next band lies 0.05 eV lower. Among the states within 0.1 eV of the edge, that vertical distance falls to zero."], "on_the_method": {"known_error": "We have no test on bands as narrow as its electrons' and holes', whose masses depend strongly on the functional, and whose real carriers often hop as small polarons."}}, "run_times": {"this_property": ["r²SCAN single point with band energies, 5 runs (36 atoms, 24 k-points): from 24 s (bands at 50 k-points) to 67 s (bands at 320 k-points) on 16 vCPUs (AMD EPYC), summing to 3.8 min.", "r²SCAN single point with band energies (36 atoms, 24 k-points, bands at 1 k-point): 19 s on 4 vCPUs (AMD EPYC).", "BoltzTraP2, band interpolation and Boltzmann transport (36 atoms, 8 bands, 355 irreducible k-points): 5 s on 4 vCPUs (AMD EPYC).", "Together these used 62 vCPU-minutes."]}}